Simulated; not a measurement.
{"formula": "KInS2", "space_group": "C2/c", "property": "the gap in a hybrid made for molecules, with unscreened exchange at long range", "method": {"name": "a long-range corrected hybrid, starting from the crystal as relaxed in r²SCAN+rVV10", "program": "dft", "settings": {"hybrid": "CAM-B3LYP"}, "run_in": "CAM-B3LYP", "as_run": ["The DFT code calculated the crystal as relaxed in r²SCAN+rVV10, with no atom moved, in CAM-B3LYP, which has 19% exact exchange at short range and 65% at long range, with parameters fitted to molecules."], "in_general": "CAM-B3LYP (Yanai et al., 2004) and LC-ωPBE (Vydrov and Scuseria, 2006) lack a crystal's screening. Spin–orbit coupling and zero-point motion are left out. Allowing for those, in our tests CAM-B3LYP's gaps were 1 to 3 eV too wide in semiconductors and main-group oxides, and LC-ωPBE's 4 to 5, reaching 5 and 7 with partly filled d shells. CAM-B3LYP was within about 1 eV in alkali halides and alkaline-earth fluorides. The DFT code gives the levels and the moments. Our own scripts find the band edges, taking levels between the k-mesh's points from a like hybrid of shorter range."}, "notes": ["The DFT code calculated the crystal as relaxed in r²SCAN+rVV10, with no atom moved, in CAM-B3LYP, which has 19% exact exchange at short range and 65% at long range, with parameters fitted to molecules."], "structure": {"cell": {"a": 10.991, "b": 10.99, "c": 14.999, "beta": 101.72}, "sites": [["K", "8f", 0.0412, 0.1966, 0.3819], ["K", "8f", 0.2089, 0.4506, 0.1195], ["In", "8f", 0.0992, 0.1827, 0.6549], ["In", "8f", 0.1497, 0.4309, 0.8479], ["S", "4e", 0, 0.4336, 0.25], ["S", "4e", 0, 0.9536, 0.25], ["S", "8f", 0.0443, 0.3146, 0.9494], ["S", "8f", 0.2008, 0.0627, 0.5522], ["S", "8f", 0.2387, 0.1959, 0.2447]], "relaxed_in": "r²SCAN+rVV10", "starting_structure": "a measured one from the Crystallography Open Database"}, "values": {"band_gap_by_CAM-B3LYP_in_eV": 5.92}, "notes_on_the_results": {"notes": ["Band gap (CAM-B3LYP): 5.92 eV, direct, at Γ. r²SCAN+rVV10's own gap is 2.66 eV, and direct."]}, "run_times": {"this_calculation": ["CAM-B3LYP single point (32 atoms, 12 k-points): 1.9 min on 32 vCPUs (AMD EPYC).", "The DFT code, double-range-separated hybrid single point with band energies (32 atoms, 12 k-points, bands at 3 k-points): 3.3 min on 32 vCPUs (AMD EPYC).", "Together these used 2.8 vCPU-hours."]}}